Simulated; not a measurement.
{"formula": "HfAu5", "space_group": "Cmmm", "property": "plasma frequency and Fermi velocity", "method": {"name": "r²SCAN", "program": "The DFT code and BoltzTraP2 26.3.1", "known_error": "In our tests on 28 metals, its plasma frequencies missed the measured ones by 13% in the median and were mostly too high, most of all in the magnets Fe and FeSn, at 1.7 and 2.6 times the measured."}, "notes": ["BoltzTraP2 interpolated the bands from 808 irreducible k-points. The sums over the Fermi surface are at 300 K, without spin–orbit coupling. The plasma frequency is Drude's, unscreened. All electrons are taken to have one mean free path λ, which isn't calculated. Correlations that make electrons heavier are left out."], "structure": {"cell": {"a": 4.388, "b": 12.045, "c": 4.096}, "sites": [["Hf", "2a", 0, 0, 0], ["Au", "2c", 0.5, 0, 0.5], ["Au", "4i", 0, 0.337, 0], ["Au", "4j", 0, 0.164, 0.5]], "relaxed_in": "r²SCAN", "starting_structure": "a calculated one from the Alexandria database"}, "values": {"plasma_frequency_eV": 5.2, "rms_fermi_velocity_1e5_m_per_s": 6.78, "resistivity_times_mean_free_path_1e-16_ohm_m2": 12.8, "lowest_plasma_frequency_eV": 4.28, "highest_plasma_frequency_eV": 6.14, "resistivity_times_mean_free_path_along_best_axis_1e-16_ohm_m2": 9.39, "resistivity_times_mean_free_path_along_worst_axis_1e-16_ohm_m2": 18.3}, "ground_state": {"method": "r²SCAN", "program": "dft", "energy_above_hull_meV_per_atom": 92, "magnetic_order": "none"}, "notes_on_the_results": {"notes": ["The plasma frequency is 6.14 eV along a, 5.03 along c and 4.28 along b, with a root mean square of 5.20. On their own k-mesh, these sums have 0.41 states per eV and atom at the Fermi level.", "The resistivity times λ is 9.39 × 10⁻¹⁶ Ω m² along a, 13.5 along c and 18.3 along b, with a harmonic mean of 12.8.", "The remaining notes are on the crystal's structure and ground state.", "Another structure of this formula, one from Alexandria in space group C2/m, lies 28 meV per atom below the crystal."]}, "run_times": {"this_property": ["r²SCAN single point with band energies (6 atoms, 400 k-points, bands at 132 k-points): 29 s on 4 vCPUs (Intel Xeon).", "r²SCAN single point with band energies, 4 runs (6 atoms, 400 k-points): from 11 s (bands at 320 k-points) to 28 s (bands at 808 k-points) on 16 vCPUs (Intel Xeon), summing to 65 s.", "BoltzTraP2, band interpolation and Boltzmann transport, 3 runs (6 atoms): from 12 s (5 bands, 132 irreducible k-points) to 15 s (5 bands, 808 irreducible k-points) on 4 vCPUs (AMD EPYC), summing to 40 s.", "Together these used 22 vCPU-minutes."]}}